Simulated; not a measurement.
{"formula": "BaSc2Te4", "space_group": "Pnma", "property": "electric field gradients and quadrupole couplings", "method": {"name": "r²SCAN+rVV10", "program": "dft", "known_error": "In our tests on 74 crystals, 83 quadrupole couplings of various elements lay typically 10% from the measured ones, and within 25% four times in five, though small ones can be far off."}, "notes": ["The gradients are for atoms at rest. Vzz is the tensor's principal value of largest size. A coupling is the size of eQVzz/h, for the isotope's tabulated quadrupole moment Q (Stone, IAEA, INDC(NDS)-0833, 2021). A site's number counts its element's sites in the structure's order.", "Spin–orbit coupling is left out, which can move the gradients at and beside Te. In our tests it moved some heavy elements' by next to nothing, and Bi's in Bi₂Se₃ by over half.", "The remaining notes are on the crystal's structure and ground state.", "Without spin–orbit coupling, a narrow gap in r²SCAN+rVV10 of a compound of Sb, Te, Hg or Tl can be too wide as well as too narrow.", "With spin–orbit coupling a gap in r²SCAN+rVV10 is usually too narrow, so it needn't be nearer the real one than the gap without."], "caution": "Some of these results are doubtful; see the notes after them.", "structure": {"cell": {"a": 13.349, "b": 4.284, "c": 15.595}, "sites": [["Ba", "4c", 0.2374, 0.25, 0.1718], ["Sc", "4c", 0.0561, 0.25, 0.3904], ["Sc", "4c", 0.0804, 0.25, 0.9035], ["Te", "4c", 0.0882, 0.25, 0.5738], ["Te", "4c", 0.297, 0.25, 0.8502], ["Te", "4c", 0.3781, 0.25, 0.5264], ["Te", "4c", 0.4716, 0.25, 0.2845]], "relaxed_in": "r²SCAN+rVV10", "starting_structure": "a calculated one from the Materials Project"}, "values": {"sites": {"Ba": {"Vzz_1e21_V_per_m2": 2.74, "asymmetry": 0.33, "isotope": "137Ba", "quadrupole_coupling_size_MHz": 15.6, "highest_NQR_line_MHz": 7.95}, "Sc1": {"Vzz_1e21_V_per_m2": 0.25, "asymmetry": 0.81, "Vzz_axis": "along b", "isotope": "45Sc", "quadrupole_coupling_size_MHz": 1.33, "highest_NQR_line_MHz": 0.265}, "Sc2": {"Vzz_1e21_V_per_m2": -0.33, "asymmetry": 0.86, "Vzz_axis": "at 51° to its shortest bond (to Te)", "isotope": "45Sc", "quadrupole_coupling_size_MHz": 1.73, "highest_NQR_line_MHz": 0.341}, "Te1": {"Vzz_1e21_V_per_m2": 2.57, "asymmetry": 0.61}, "Te2": {"Vzz_1e21_V_per_m2": -5.34, "asymmetry": 0.31}, "Te3": {"Vzz_1e21_V_per_m2": -3.46, "asymmetry": 0.18}, "Te4": {"Vzz_1e21_V_per_m2": 5.64, "asymmetry": 0.21}}}, "ground_state": {"method": "r²SCAN+rVV10", "program": "dft", "energy_above_hull_meV_per_atom": 0, "magnetic_order": "none"}, "notes_on_the_results": {"notes": ["Where the asymmetry is near 1, Vzz's sign and axis say little.", "The remaining notes are on the crystal's structure and ground state.", "The ground state's band edges weren't searched for again with spin–orbit coupling, so its gap with that may be too wide."]}, "run_times": {"this_property": ["r²SCAN+rVV10 single point with electric field gradients (28 atoms, 60 k-points): 42 s on 16 vCPUs (AMD EPYC)."]}}